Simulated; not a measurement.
{"formula": "ZnCoGeO4", "space_group": "P4_122", "property": "Bader charges", "method": {"name": "r²SCAN+U (U = 2.3 eV on Co), with Bader's analysis of the density", "program": "our DFT code", "known_error": "In our tests on over 100 crystals, our DFT code's and VASP's mean charges of an element differed by 0.01 e in the median, and by about 0.3 e at most, in perchlorates, where our DFT code's match a calculation with all the electrons."}, "notes": ["A Bader charge is not an oxidation state: in a salt it's usually smaller, and in an alloy it also counts how the atoms share the space.", "Our own script averages the atoms' charges, and gives any maximum of the density on a bond between two like atoms of a non-metal or metalloid to those atoms.", "The remaining notes are on the crystal's structure and ground state.", "In our tests on oxides, the gap in r²SCAN with a U missed measured ones by 0.5 eV on average, and was about as often too wide as too narrow.", "r²SCAN+U can choose the wrong magnetic order, or give one to a crystal that really has none."], "caution": "The crystal's structure or ground state is in some doubt; see the notes after the results.", "structure": {"cell": {"a": 5.956, "c": 8.266}, "sites": [["Zn", "4a", 0, 0.2438, 0], ["Co", "4c", 0.2507, 0.2507, 0.375], ["Ge", "4b", 0.5, 0.2487, 0], ["O", "8d", 0.0348, 0.2712, 0.7468], ["O", "8d", 0.2711, 0.4812, 0.9803]], "relaxed_in": "r²SCAN+U (U = 2.3 eV on Co)", "starting_structure": "a calculated one from the Open Quantum Materials Database"}, "values": {"mean_charges_e": {"Zn": 1.36, "Co": 1.38, "Ge": 2.51, "O": -1.31}, "mean_basin_volumes_Å3": {"Zn": 8.6, "Co": 11.3, "Ge": 6.1, "O": 11.8}}, "ground_state": {"method": "r²SCAN+U", "program": "our DFT code", "energy_above_hull_meV_per_atom": 30, "magnetic_order": "antiferromagnetic"}, "notes_on_the_results": {"notes": ["The remaining notes are on the crystal's structure and ground state.", "The crystal lies 30 meV per atom above another structure of this formula, one from OQMD in space group P4_122 too but with its atoms arranged differently."]}, "run_times": {"this_property": ["Our DFT code, r²SCAN+U single point with Bader charges (56 atoms, 96 k-points, spin-polarised): 2.4 min on 16 vCPUs (AMD EPYC)."]}}